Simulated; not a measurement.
{"formula": "YRhAl11", "space_group": "C2/m", "property": "electric field gradients and quadrupole couplings", "method": {"name": "r²SCAN", "program": "dft", "known_error": "In our tests on 74 crystals, 83 quadrupole couplings of various elements lay typically 10% from the measured ones, and within 25% four times in five, though small ones can be far off."}, "notes": ["The gradients are for atoms at rest. Vzz is the tensor's principal value of largest size. A coupling is the size of eQVzz/h, for the isotope's tabulated quadrupole moment Q (Stone, IAEA, INDC(NDS)-0833, 2021). A site's number counts its element's sites in the structure's order."], "caution": "Some of these results are doubtful; see the notes after them.", "structure": {"cell": {"a": 5.154, "b": 12.585, "c": 7.116, "beta": 110.2}, "sites": [["Y", "2a", 0, 0, 0], ["Rh", "2d", 0, 0.5, 0.5], ["Al", "2c", 0, 0, 0.5], ["Al", "4e", 0.25, 0.25, 0], ["Al", "8j", 0.1085, 0.3912, 0.2257], ["Al", "8j", 0.1814, 0.1749, 0.3576]], "relaxed_in": "r²SCAN", "starting_structure": "a calculated one from the Alexandria database"}, "values": {"sites": {"Y": {"Vzz_1e21_V_per_m2": -1.86, "asymmetry": 0.3}, "Rh": {"Vzz_1e21_V_per_m2": -0.91, "asymmetry": 0.98}, "Al1": {"Vzz_1e21_V_per_m2": -1.97, "asymmetry": 0.79, "Vzz_axis": "towards a neighbouring Rh", "isotope": "27Al", "quadrupole_coupling_size_MHz": 6.99, "highest_NQR_line_MHz": 1.91}, "Al2": {"Vzz_1e21_V_per_m2": 1.12, "asymmetry": 0.74, "Vzz_axis": "at 83° to its shortest bond (to Al)", "isotope": "27Al", "quadrupole_coupling_size_MHz": 3.97, "highest_NQR_line_MHz": 1.1}, "Al3": {"Vzz_1e21_V_per_m2": 1.86, "asymmetry": 0.5, "Vzz_axis": "at 83° to its shortest bond (to Rh)", "isotope": "27Al", "quadrupole_coupling_size_MHz": 6.59, "highest_NQR_line_MHz": 1.89}, "Al4": {"Vzz_1e21_V_per_m2": -1.3, "asymmetry": 0.84, "Vzz_axis": "at 38° to its shortest bond (to Al)", "isotope": "27Al", "quadrupole_coupling_size_MHz": 4.6, "highest_NQR_line_MHz": 1.25}}}, "ground_state": {"method": "r²SCAN", "program": "dft", "energy_above_hull_meV_per_atom": 68, "magnetic_order": "none"}, "notes_on_the_results": {"notes": ["By Löwdin's projections, Al1's p orbital along the axis of Vzz holds 0.80 electrons, and the two across it 0.72 each on average; Al3's p orbital along the axis of Vzz holds 0.69 electrons, and the two across it 0.75 each on average; Al4's p orbital along the axis of Vzz holds 0.75 electrons, and the two across it 0.66 each on average. These counts move charge from anions to cations, so they compare only between sites with like neighbours, and to about 0.03 electron. In our tests an imbalance of under 0.2 electron followed the gradient poorly.", "At Y and Rh, a coarser mesh of k-points may change the gradient by up to a quarter, or by 0.04 × 10²¹ V/m² where it is small.", "Where the asymmetry is near 1, Vzz's sign and axis say little."]}, "run_times": {"this_property": ["r²SCAN single point with electric field gradients, 2 runs (13 atoms): 6 s (450 k-points) and 13 s (900 k-points) on 16 vCPUs (AMD EPYC).", "r²SCAN single point (13 atoms, 450 k-points): 12 s on 16 vCPUs (Intel Xeon).", "Together these used 8.3 vCPU-minutes."]}}